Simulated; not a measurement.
{"formula": "Mg3Ir2Cu", "space_group": "Cmmm", "property": "Mössbauer parameters", "of": {"nucleus": "193Ir"}, "method": {"name": "r²SCAN", "program": "dft", "known_error": "These runs use's own PAW data, which differ from the ground state's."}, "notes": ["Spin–orbit coupling is left out, which can move the gradients at and beside Ir. In our tests it moved some heavy elements' by next to nothing, and Bi's in Bi₂Se₃ by over half."], "structure": {"cell": {"a": 4.297, "b": 12.942, "c": 3.188}, "sites": [["Mg", "2a", 0, 0, 0], ["Mg", "4i", 0, 0.3283, 0], ["Ir", "4j", 0, 0.1605, 0.5], ["Cu", "2c", 0.5, 0, 0.5]], "relaxed_in": "r²SCAN", "starting_structure": "a calculated one from the Alexandria database"}, "values": {"sites": {"Ir": {"isomer_shift_mm_per_s": -0.28, "quadrupole_splitting_mm_per_s": -0.74, "Vzz_1e21_V_per_m2": -4.78, "asymmetry": 0.24, "Vzz_axis": "along c"}}}, "ground_state": {"method": "r²SCAN", "program": "dft", "energy_above_hull_meV_per_atom": 39, "magnetic_order": "none"}, "notes_on_the_results": {"notes": ["The parameters are for atoms at rest. Velocities are for the γ ray of 73 keV. The splitting has the sign of eQVzz, for the ground level's tabulated quadrupole moment Q of +751 mb (Stone, IAEA, INDC(NDS)-0833, 2021).", "By Löwdin's projections in the DFT code, Ir's d orbitals hold 8.68 electrons, and dxy + dx²−y² − (dxz + dyz)/2 − dz² is +0.08, with z along the axis of Vzz. These counts move charge from anions to cations, so they compare only between sites with like neighbours, and to about 0.03 electron. A positive imbalance makes Vzz more positive, but uneven p orbitals, which aren't counted, often outweigh it.", "The isomer shift is against Ir metal, from the density at the nucleus by a straight line that is fitted to the measured shifts of 7 sites. So few sites make the known error itself unsure, and five of them are complex ions, which we calculated in salts of our own choice."]}, "run_times": {"this_property": ["r²SCAN single point with electric field gradients (6 atoms, 4,500 k-points): 45 s on 4 vCPUs (Intel Xeon).", "r²SCAN single point with electric field gradients on a coarser k-mesh as a check (6 atoms, 2,112 k-points): 29 s on 4 vCPUs (Intel Xeon).", "r²SCAN single point (6 atoms, 972 k-points): 17 s on 4 vCPUs (AMD EPYC).", "Together these used 6.1 vCPU-minutes."]}}